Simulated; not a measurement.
{"series": "Metals through monolayer h-BN with a four-atom hole (one N and its three neighbours) whose 6 rim atoms each carry one H", "what_changes": "the metal", "about": "These values are gathered from the members' own records, and the series may have further members that aren't given here. A pair of members is compared in the methods that have both. The methods disagree on it if two put it in opposite orders, each by more than any stated margin, and it's otherwise too close to tell if one is within that margin. Signs are counted likewise. A percentage is null where the mean size is within the margin. Agreement between methods doesn't show that they're right.", "quantities": [{"quantity": "the barrier for one neutral atom to pass through, from where it lands on the upper face (0 where it falls into the opening; a low one can hide a deep trap, as it leaves out the energy to get away), in eV", "methods_and_checks": ["Plane-wave PAW DFT in our DFT code, on a neutral, free-standing sheet. r²SCAN+rVV10 (in TaS₂ and NbS₂, rev-vdW-DF2) relaxed the minima and paths, which the learned potential PET-MAD-S 1.6 proposed, and the other functionals are single points at its structures. The barriers are unchecked, as we found no measured one for a metal's passage through a known opening. Against related measurements, mostly on supported sheets or bulk crystals, r²SCAN+rVV10 missed two of our marks. Taking a top under the free atom's energy plus 0.3 eV as passable, it gave 4 of 5 reported outcomes (3 of them inferred with DFT's help), but not the only one that was blocked, Au at bilayer silica. For K on graphene it gave a binding 46% (0.46 eV) stronger, and a height just over 7% lower, than those on graphite, against marks of 25% and 7%. It met our marks on 6 bond lengths in graphene's holes (1.2% off on average; 4 are EXAFS fits of N-doped carbon powders) and on adatoms' sites and magnetism (5 of 6 right, but not Co's site). The search can miss a lower path or minimum. A second one, with other random starts and twice the effort, moved 5 of 58 random cases' barriers by over 0.1 eV: one down by 0.4 eV (53%), and four up by 8 to 14%. Another learned potential led DFT to a barrier over 0.1 eV lower in 2 of 27 (by 4 to 5%), and to such a deeper minimum in 1 of 28 (by 7% of its binding). Cells about twice as large moved 10 barriers by 0.05 eV on average (1.5% of their mean, but 45% of the smallest), and their binding energies by up to 7%, though the cases that depend most on the k-mesh weren't among them. In 4 cases VASP, on the same structures, differed by up to 0.02 eV in the barrier (at most 8%) and up to 0.13 eV in the binding energy (29% of that one)."], "members": [{"member": "Li", "r²SCAN+rVV10": 0.54, "HSE06+rVV10": 0.57, "rev-vdW-DF2": 0.49, "RPBE": 0.53}, {"member": "Na", "r²SCAN+rVV10": 1.21, "HSE06+rVV10": 1.34, "rev-vdW-DF2": 1.24, "RPBE": 1.26}, {"member": "Mg", "r²SCAN+rVV10": 1.8, "HSE06+rVV10": 1.91, "rev-vdW-DF2": 1.88, "RPBE": 2.01}, {"member": "Al", "r²SCAN+rVV10": 0.97, "HSE06+rVV10": 0.99, "rev-vdW-DF2": 1.05, "RPBE": 1.13}, {"member": "K", "r²SCAN+rVV10": 1.62, "HSE06+rVV10": 1.75, "rev-vdW-DF2": 1.6, "RPBE": 1.71}, {"member": "Ca", "r²SCAN+rVV10": 1.11, "HSE06+rVV10": 1.48, "rev-vdW-DF2": 1.21, "RPBE": 1.55}, {"member": "Sc", "note": "A trap lies on the path, out of which the atom has to climb about 2.8 eV in r²SCAN+rVV10, more than the barrier from above.", "r²SCAN+rVV10": 0.75, "HSE06+rVV10": 1.04, "rev-vdW-DF2": 0.65, "RPBE": 0.93}, {"member": "Ti", "r²SCAN+rVV10": 1.06, "HSE06+rVV10": 1.18, "rev-vdW-DF2": 0.95, "RPBE": 1.06}, {"member": "V", "r²SCAN+rVV10": 0.92, "HSE06+rVV10": 1.03, "rev-vdW-DF2": 0.9, "RPBE": 1.01}, {"member": "Cr", "r²SCAN+rVV10": 1.11, "HSE06+rVV10": 1.21, "rev-vdW-DF2": 1.06, "RPBE": 1.17}, {"member": "Mn", "r²SCAN+rVV10": 1.11, "HSE06+rVV10": 1.56, "rev-vdW-DF2": 1.06, "RPBE": 1.31}, {"member": "Fe", "r²SCAN+rVV10": 0.74, "HSE06+rVV10": 0.79, "rev-vdW-DF2": 0.67, "RPBE": 0.73}, {"member": "Co", "r²SCAN+rVV10": 0.74, "HSE06+rVV10": 0.74, "rev-vdW-DF2": 0.67, "RPBE": 0.72}, {"member": "Ni", "note": "In r²SCAN+rVV10 the cell's moment is 2 μB at the upper landing and 0 at the top, so the barrier assumes that the spin changes freely on the way.", "r²SCAN+rVV10": 0.56, "HSE06+rVV10": 0.9, "rev-vdW-DF2": 0.09, "RPBE": 0.04}, {"member": "Cu", "r²SCAN+rVV10": 0.66, "HSE06+rVV10": 0.71, "rev-vdW-DF2": 0.69, "RPBE": 0.74}, {"member": "Zn", "r²SCAN+rVV10": 1.57, "HSE06+rVV10": 1.73, "rev-vdW-DF2": 1.67, "RPBE": 1.88}, {"member": "Ga", "r²SCAN+rVV10": 1.01, "HSE06+rVV10": 1.09, "rev-vdW-DF2": 1.07, "RPBE": 1.25}, {"member": "Sr", "r²SCAN+rVV10": 1.44, "HSE06+rVV10": 1.73, "rev-vdW-DF2": 1.55, "RPBE": 1.98}, {"member": "Y", "r²SCAN+rVV10": 0.76, "HSE06+rVV10": 0.89, "rev-vdW-DF2": 0.7, "RPBE": 1.04}, {"member": "Zr", "note": "In r²SCAN+rVV10 the cell's moment is 4 μB at the upper landing and 2 at the top, so the barrier assumes that the spin changes freely on the way.", "r²SCAN+rVV10": 1.06, "HSE06+rVV10": 1.12, "rev-vdW-DF2": 0.8, "RPBE": 1.13}, {"member": "Nb", "note": "A trap lies on the path, out of which the atom has to climb about 3.7 eV in r²SCAN+rVV10, more than the barrier from above. In r²SCAN+rVV10 the cell's moment is 5 μB at the upper landing and 3 at the top, so the barrier assumes that the spin changes freely on the way.", "r²SCAN+rVV10": 0.93, "HSE06+rVV10": 0.94, "rev-vdW-DF2": 0.7, "RPBE": 0.93}, {"member": "Mo", "note": "In r²SCAN+rVV10 the cell's moment is 6 μB at the upper landing and 2 at the top, so the barrier assumes that the spin changes freely on the way.", "r²SCAN+rVV10": 1.9, "HSE06+rVV10": 1.9, "rev-vdW-DF2": 1.15, "RPBE": 1.68}, {"member": "Ru", "note": "In r²SCAN+rVV10 the cell's moment is 2 μB at the upper landing and 0 at the top, so the barrier assumes that the spin changes freely on the way.", "r²SCAN+rVV10": 0.85, "HSE06+rVV10": 0.97, "rev-vdW-DF2": 0.5, "RPBE": 0.75}, {"member": "Rh", "r²SCAN+rVV10": 0.47, "HSE06+rVV10": 0.59, "rev-vdW-DF2": 0.45, "RPBE": 0.52}, {"member": "Pd", "r²SCAN+rVV10": 0.5, "HSE06+rVV10": 0.63, "rev-vdW-DF2": 0.63, "RPBE": 0.8}, {"member": "Ag", "r²SCAN+rVV10": 1.16, "HSE06+rVV10": 1.31, "rev-vdW-DF2": 1.2, "RPBE": 1.41}, {"member": "Cd", "r²SCAN+rVV10": 2.17, "HSE06+rVV10": 2.34, "rev-vdW-DF2": 2.24, "RPBE": 2.5}, {"member": "In", "r²SCAN+rVV10": 1.63, "HSE06+rVV10": 1.72, "rev-vdW-DF2": 1.66, "RPBE": 1.85}, {"member": "Sn", "note": "In r²SCAN+rVV10 the cell's moment is 2 μB at the upper landing and 0 at the top, so the barrier assumes that the spin changes freely on the way.", "r²SCAN+rVV10": 1.86, "HSE06+rVV10": 1.81, "rev-vdW-DF2": 1.69, "RPBE": 2.03}, {"member": "Sb", "note": "In r²SCAN+rVV10 the cell's moment is 3 μB at the upper landing and 1 at the top, so the barrier assumes that the spin changes freely on the way.", "r²SCAN+rVV10": 2.53, "HSE06+rVV10": 2.5, "rev-vdW-DF2": 2.21, "RPBE": 2.56}, {"member": "Cs", "r²SCAN+rVV10": 2.67, "HSE06+rVV10": 2.73, "rev-vdW-DF2": 2.56, "RPBE": 2.73}, {"member": "Hf", "note": "A trap lies on the path, out of which the atom has to climb about 3.4 eV in r²SCAN+rVV10, more than the barrier from above.", "r²SCAN+rVV10": 1.09, "HSE06+rVV10": 1.33, "rev-vdW-DF2": 1.11, "RPBE": 1.33}, {"member": "Ta", "r²SCAN+rVV10": 0.9, "HSE06+rVV10": 0.93, "rev-vdW-DF2": 0.71, "RPBE": 0.77}, {"member": "W", "note": "In r²SCAN+rVV10 the cell's moment is 6 μB at the upper landing and 2 at the top, so the barrier assumes that the spin changes freely on the way.", "r²SCAN+rVV10": 1.23, "HSE06+rVV10": 1.31, "rev-vdW-DF2": 0.68, "RPBE": 1.18}, {"member": "Re", "note": "A trap lies on the path, out of which the atom has to climb about 2.5 eV in r²SCAN+rVV10, more than the barrier from above. In r²SCAN+rVV10 the cell's moment is 5 μB at the upper landing and 3 at the top, so the barrier assumes that the spin changes freely on the way.", "r²SCAN+rVV10": 1.35, "HSE06+rVV10": 1.65, "rev-vdW-DF2": 1.19, "RPBE": 1.56}, {"member": "Ir", "r²SCAN+rVV10": 0.45, "HSE06+rVV10": 0.46, "rev-vdW-DF2": 0.34, "RPBE": 0.34}, {"member": "Pt", "r²SCAN+rVV10": 1.1, "HSE06+rVV10": 1.24, "rev-vdW-DF2": 1.07, "RPBE": 1.2}, {"member": "Au", "r²SCAN+rVV10": 1.16, "HSE06+rVV10": 1.24, "rev-vdW-DF2": 1.15, "RPBE": 1.29}, {"member": "Pb", "note": "In r²SCAN+rVV10 the cell's moment is 2 μB at the upper landing and 0 at the top, so the barrier assumes that the spin changes freely on the way.", "r²SCAN+rVV10": 1.97, "HSE06+rVV10": 1.94, "rev-vdW-DF2": 1.79, "RPBE": 2.19}, {"member": "Bi", "note": "In r²SCAN+rVV10 the cell's moment is 3 μB at the upper landing and 1 at the top, so the barrier assumes that the spin changes freely on the way.", "r²SCAN+rVV10": 2.73, "HSE06+rVV10": 2.66, "rev-vdW-DF2": 2.32, "RPBE": 2.68}], "agreement": {"margin": 0.1, "all methods": {"on_each_member's_sign": {"agree": 39, "disagree": 0, "too_close_to_tell": 1}, "on_each_pair's_order": {"agree": 577, "disagree": 34, "too_close_to_tell": 169}}, "HSE06+rVV10 against r²SCAN+rVV10": {"on_each_member's_sign": {"agree": 40, "disagree": 0}, "on_each_pair's_order": {"agree": 646, "disagree": 5, "too_close_to_tell": 129}, "mean_difference": 0.114, "mean_absolute_difference_as_percent_of_the_mean_size": 10.0, "mean_absolute_difference_in_changes_between_members_as_percent_of_their_mean_size": 19.7}, "rev-vdW-DF2 against r²SCAN+rVV10": {"on_each_member's_sign": {"agree": 39, "disagree": 0, "too_close_to_tell": 1}, "on_each_pair's_order": {"agree": 603, "disagree": 19, "too_close_to_tell": 158}, "mean_difference": -0.101, "mean_absolute_difference_as_percent_of_the_mean_size": 11.7, "mean_absolute_difference_in_changes_between_members_as_percent_of_their_mean_size": 31.3}, "RPBE against r²SCAN+rVV10": {"on_each_member's_sign": {"agree": 39, "disagree": 0, "too_close_to_tell": 1}, "on_each_pair's_order": {"agree": 637, "disagree": 12, "too_close_to_tell": 131}, "mean_difference": 0.102, "mean_absolute_difference_as_percent_of_the_mean_size": 13.2, "mean_absolute_difference_in_changes_between_members_as_percent_of_their_mean_size": 31.2}}}, {"quantity": "the atom's binding energy in the deepest minimum that was found at the opening with the sheet's atoms in their places, from the free atom (positive where it binds), in eV", "methods_and_checks": ["Plane-wave PAW DFT in our DFT code, on a neutral, free-standing sheet. r²SCAN+rVV10 (in TaS₂ and NbS₂, rev-vdW-DF2) relaxed the minima and paths, which the learned potential PET-MAD-S 1.6 proposed, and the other functionals are single points at its structures. The barriers are unchecked, as we found no measured one for a metal's passage through a known opening. Against related measurements, mostly on supported sheets or bulk crystals, r²SCAN+rVV10 missed two of our marks. Taking a top under the free atom's energy plus 0.3 eV as passable, it gave 4 of 5 reported outcomes (3 of them inferred with DFT's help), but not the only one that was blocked, Au at bilayer silica. For K on graphene it gave a binding 46% (0.46 eV) stronger, and a height just over 7% lower, than those on graphite, against marks of 25% and 7%. It met our marks on 6 bond lengths in graphene's holes (1.2% off on average; 4 are EXAFS fits of N-doped carbon powders) and on adatoms' sites and magnetism (5 of 6 right, but not Co's site). The search can miss a lower path or minimum. A second one, with other random starts and twice the effort, moved 5 of 58 random cases' barriers by over 0.1 eV: one down by 0.4 eV (53%), and four up by 8 to 14%. Another learned potential led DFT to a barrier over 0.1 eV lower in 2 of 27 (by 4 to 5%), and to such a deeper minimum in 1 of 28 (by 7% of its binding). Cells about twice as large moved 10 barriers by 0.05 eV on average (1.5% of their mean, but 45% of the smallest), and their binding energies by up to 7%, though the cases that depend most on the k-mesh weren't among them. In 4 cases VASP, on the same structures, differed by up to 0.02 eV in the barrier (at most 8%) and up to 0.13 eV in the binding energy (29% of that one)."], "members": [{"member": "Li", "r²SCAN+rVV10": 0.31, "HSE06+rVV10": 0.29, "rev-vdW-DF2": 0.33, "RPBE": 0.1}, {"member": "Na", "r²SCAN+rVV10": 0.19, "HSE06+rVV10": 0.18, "rev-vdW-DF2": 0.2, "RPBE": -0.02}, {"member": "Mg", "r²SCAN+rVV10": 0.19, "HSE06+rVV10": 0.21, "rev-vdW-DF2": 0.19, "RPBE": -0.04}, {"member": "Al", "r²SCAN+rVV10": 0.47, "HSE06+rVV10": 0.49, "rev-vdW-DF2": 0.47, "RPBE": 0.12}, {"member": "K", "r²SCAN+rVV10": 0.27, "HSE06+rVV10": 0.25, "rev-vdW-DF2": 0.29, "RPBE": -0.04}, {"member": "Ca", "r²SCAN+rVV10": 0.33, "HSE06+rVV10": 0.26, "rev-vdW-DF2": 0.29, "RPBE": -0.11}, {"member": "Sc", "note": "In r²SCAN+rVV10 a minimum with an atom of the sheet out of its place lies 2.21 eV deeper.", "r²SCAN+rVV10": 0.6, "HSE06+rVV10": 0.37, "rev-vdW-DF2": 0.59, "RPBE": -0.07}, {"member": "Ti", "r²SCAN+rVV10": 0.91, "HSE06+rVV10": 0.77, "rev-vdW-DF2": 1.0, "RPBE": 0.46}, {"member": "V", "r²SCAN+rVV10": 0.7, "HSE06+rVV10": 0.59, "rev-vdW-DF2": 0.8, "RPBE": 0.31}, {"member": "Cr", "r²SCAN+rVV10": 0.31, "HSE06+rVV10": 0.23, "rev-vdW-DF2": 0.29, "RPBE": -0.1}, {"member": "Mn", "r²SCAN+rVV10": 0.23, "HSE06+rVV10": 0.23, "rev-vdW-DF2": 0.22, "RPBE": -0.07}, {"member": "Fe", "r²SCAN+rVV10": 0.55, "HSE06+rVV10": 0.12, "rev-vdW-DF2": 0.43, "RPBE": -0.1}, {"member": "Co", "r²SCAN+rVV10": 0.82, "HSE06+rVV10": 0.32, "rev-vdW-DF2": 0.62, "RPBE": 0.07}, {"member": "Ni", "note": "In r²SCAN+rVV10 a minimum with an atom of the sheet out of its place lies 0.96 eV deeper.", "r²SCAN+rVV10": 0.79, "HSE06+rVV10": 0.55, "rev-vdW-DF2": 0.78, "RPBE": 0.06}, {"member": "Cu", "r²SCAN+rVV10": 0.66, "HSE06+rVV10": 0.31, "rev-vdW-DF2": 0.42, "RPBE": -0.06}, {"member": "Zn", "r²SCAN+rVV10": 0.19, "HSE06+rVV10": 0.18, "rev-vdW-DF2": 0.16, "RPBE": -0.1}, {"member": "Ga", "r²SCAN+rVV10": 0.5, "HSE06+rVV10": 0.47, "rev-vdW-DF2": 0.46, "RPBE": 0.07}, {"member": "Sr", "r²SCAN+rVV10": 0.33, "HSE06+rVV10": 0.29, "rev-vdW-DF2": 0.29, "RPBE": -0.11}, {"member": "Y", "r²SCAN+rVV10": 0.67, "HSE06+rVV10": 0.64, "rev-vdW-DF2": 0.66, "RPBE": -0.07}, {"member": "Zr", "r²SCAN+rVV10": 1.08, "HSE06+rVV10": 1.17, "rev-vdW-DF2": 1.18, "RPBE": 0.56}, {"member": "Nb", "note": "In r²SCAN+rVV10 a minimum with an atom of the sheet out of its place lies 2.79 eV deeper.", "r²SCAN+rVV10": 0.96, "HSE06+rVV10": 0.93, "rev-vdW-DF2": 1.05, "RPBE": 0.45}, {"member": "Mo", "note": "In r²SCAN+rVV10 a minimum with an atom of the sheet out of its place lies 0.92 eV deeper.", "r²SCAN+rVV10": 0.32, "HSE06+rVV10": 0.29, "rev-vdW-DF2": 0.33, "RPBE": -0.1}, {"member": "Ru", "note": "In r²SCAN+rVV10 a minimum with an atom of the sheet out of its place lies 0.77 eV deeper.", "r²SCAN+rVV10": 0.88, "HSE06+rVV10": 0.79, "rev-vdW-DF2": 1.16, "RPBE": 0.4}, {"member": "Rh", "r²SCAN+rVV10": 1.27, "HSE06+rVV10": 1.14, "rev-vdW-DF2": 1.55, "RPBE": 0.68}, {"member": "Pd", "r²SCAN+rVV10": 1.37, "HSE06+rVV10": 1.01, "rev-vdW-DF2": 1.17, "RPBE": 0.51}, {"member": "Ag", "r²SCAN+rVV10": 0.39, "HSE06+rVV10": 0.23, "rev-vdW-DF2": 0.24, "RPBE": -0.22}, {"member": "Cd", "r²SCAN+rVV10": 0.23, "HSE06+rVV10": 0.21, "rev-vdW-DF2": 0.17, "RPBE": -0.13}, {"member": "In", "r²SCAN+rVV10": 0.48, "HSE06+rVV10": 0.45, "rev-vdW-DF2": 0.41, "RPBE": -0.06}, {"member": "Sn", "r²SCAN+rVV10": 0.71, "HSE06+rVV10": 0.66, "rev-vdW-DF2": 0.66, "RPBE": 0.22}, {"member": "Sb", "r²SCAN+rVV10": 0.23, "HSE06+rVV10": 0.23, "rev-vdW-DF2": 0.24, "RPBE": -0.09}, {"member": "Cs", "r²SCAN+rVV10": 0.36, "HSE06+rVV10": 0.35, "rev-vdW-DF2": 0.38, "RPBE": -0.06}, {"member": "Hf", "note": "In r²SCAN+rVV10 a minimum with an atom of the sheet out of its place lies 5.03 eV deeper.", "r²SCAN+rVV10": 0.97, "HSE06+rVV10": 0.89, "rev-vdW-DF2": 0.9, "RPBE": 0.26}, {"member": "Ta", "note": "In r²SCAN+rVV10 a minimum with an atom of the sheet out of its place lies 2.25 eV deeper.", "r²SCAN+rVV10": 1.08, "HSE06+rVV10": 0.97, "rev-vdW-DF2": 1.04, "RPBE": 0.33}, {"member": "W", "r²SCAN+rVV10": 0.41, "HSE06+rVV10": 0.37, "rev-vdW-DF2": 0.41, "RPBE": -0.09}, {"member": "Re", "note": "In r²SCAN+rVV10 a minimum with an atom of the sheet out of its place lies 1.13 eV deeper.", "r²SCAN+rVV10": 0.31, "HSE06+rVV10": 0.28, "rev-vdW-DF2": 0.26, "RPBE": -0.16}, {"member": "Ir", "note": "In r²SCAN+rVV10 a minimum with an atom of the sheet out of its place lies 1.61 eV deeper.", "r²SCAN+rVV10": 1.25, "HSE06+rVV10": 1.15, "rev-vdW-DF2": 1.52, "RPBE": 0.69}, {"member": "Pt", "r²SCAN+rVV10": 1.92, "HSE06+rVV10": 1.73, "rev-vdW-DF2": 2.01, "RPBE": 1.3}, {"member": "Au", "r²SCAN+rVV10": 0.68, "HSE06+rVV10": 0.4, "rev-vdW-DF2": 0.5, "RPBE": -0.11}, {"member": "Pb", "r²SCAN+rVV10": 0.67, "HSE06+rVV10": 0.62, "rev-vdW-DF2": 0.62, "RPBE": 0.18}, {"member": "Bi", "r²SCAN+rVV10": 0.24, "HSE06+rVV10": 0.24, "rev-vdW-DF2": 0.24, "RPBE": -0.13}], "agreement": {"margin": 0.1, "all methods": {"on_each_member's_sign": {"agree": 14, "disagree": 7, "too_close_to_tell": 19}, "on_each_pair's_order": {"agree": 425, "disagree": 51, "too_close_to_tell": 304}}, "HSE06+rVV10 against r²SCAN+rVV10": {"on_each_member's_sign": {"agree": 40, "disagree": 0}, "on_each_pair's_order": {"agree": 531, "disagree": 26, "too_close_to_tell": 223}, "mean_difference": -0.0993, "mean_absolute_difference_as_percent_of_the_mean_size": 17.0, "mean_absolute_difference_in_changes_between_members_as_percent_of_their_mean_size": 31.2}, "rev-vdW-DF2 against r²SCAN+rVV10": {"on_each_member's_sign": {"agree": 40, "disagree": 0}, "on_each_pair's_order": {"agree": 584, "disagree": 3, "too_close_to_tell": 193}, "mean_difference": -0.0075, "mean_absolute_difference_as_percent_of_the_mean_size": 12.4, "mean_absolute_difference_in_changes_between_members_as_percent_of_their_mean_size": 28.2}, "RPBE against r²SCAN+rVV10": {"on_each_member's_sign": {"agree": 14, "disagree": 7, "too_close_to_tell": 19}, "on_each_pair's_order": {"agree": 456, "disagree": 28, "too_close_to_tell": 296}, "mean_difference": -0.503, "mean_absolute_difference_as_percent_of_the_mean_size": 81.0, "mean_absolute_difference_in_changes_between_members_as_percent_of_their_mean_size": 46.1}}}]}